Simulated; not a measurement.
{"formula": "Pb2MnPaS5", "space_group": "Cmc2_1", "property": "electric field gradients and quadrupole couplings", "method": {"name": "r²SCAN", "program": "dft", "known_error": "In our tests on 74 crystals, none a known magnet or with a U, 83 quadrupole couplings lay typically 10% from the measured ones, but small ones can be far off, and in four salts with nearly degenerate d orbitals Fe's Mössbauer splittings were mostly 1.6 to 3 times too large."}, "notes": ["The gradients are for atoms at rest. Vzz is the tensor's principal value of largest size. A coupling is the size of eQVzz/h, for the isotope's tabulated quadrupole moment Q (Stone, IAEA, INDC(NDS)-0833, 2021). A site's number counts its element's sites in the structure's order.", "Spin–orbit coupling is left out, which can move the gradients at and beside Pb and Pa. In our tests it moved some heavy elements' by next to nothing, and Bi's in Bi₂Se₃ by over half.", "We haven't compared a gradient at Pb1 and Pb2 with measurement, so the known error doesn't cover it.", "The remaining notes are on the crystal's structure and ground state.", "Few compounds of Pa have been made, so a missing competing phase is likelier than usual.", "A partly filled 5f shell has several states in r²SCAN, and a calculation can end in one that is up to 0.1 eV per atom above the lowest, with another gap and another ranking of the magnetic orders.", "r²SCAN puts the filled 5f levels of protactinium too high and the empty ones too low, so the real gap may be much wider than r²SCAN's.", "The ground state's band edges weren't searched for again with spin–orbit coupling, so its gap with that may be too wide. The ground state's two gaps alone don't show whether spin–orbit coupling has inverted the bands.", "With spin–orbit coupling a gap in r²SCAN is usually too narrow, unless the bands are inverted, so it needn't be nearer the real one than the gap without.", "r²SCAN can choose the wrong magnetic order, or give one to a crystal that really has none."], "caution": "Some of these results are doubtful; see the notes after them.", "values": {"sites": {"Pb1": {"Vzz_1e21_V_per_m2": 8.76, "asymmetry": 0.19}, "Pb2": {"Vzz_1e21_V_per_m2": 21.0, "asymmetry": 0.03}, "Mn": {"Vzz_1e21_V_per_m2": 4.23, "asymmetry": 0.67, "Vzz_axis": "towards a neighbouring S", "isotope": "55Mn", "quadrupole_coupling_size_MHz": 33.8, "highest_NQR_line_MHz": 9.44}, "Pa": {"Vzz_1e21_V_per_m2": null}, "S1": {"Vzz_1e21_V_per_m2": -1.88, "asymmetry": 0.18, "isotope": "33S", "quadrupole_coupling_size_MHz": 3.16, "highest_NQR_line_MHz": 1.59}, "S2": {"Vzz_1e21_V_per_m2": 3.26, "asymmetry": 0.48, "isotope": "33S", "quadrupole_coupling_size_MHz": 5.47, "highest_NQR_line_MHz": 2.84}, "S3": {"Vzz_1e21_V_per_m2": 3.77, "asymmetry": 0.15, "isotope": "33S", "quadrupole_coupling_size_MHz": 6.32, "highest_NQR_line_MHz": 3.17}, "S4": {"Vzz_1e21_V_per_m2": -5.87, "asymmetry": 0.18, "isotope": "33S", "quadrupole_coupling_size_MHz": 9.84, "highest_NQR_line_MHz": 4.95}, "S5": {"Vzz_1e21_V_per_m2": -3.67, "asymmetry": 0.36, "isotope": "33S", "quadrupole_coupling_size_MHz": 6.16, "highest_NQR_line_MHz": 3.15}}}, "structure": {"cell": {"a": 4.067, "b": 17.22, "c": 12.859}, "sites": [["Pb", "4a", 0, 0.0965, 0], ["Pb", "4a", 0, 0.1179, 0.3476], ["Mn", "4a", 0, 0.4478, 0.2163], ["Pa", "4a", 0, 0.2107, 0.629], ["S", "4a", 0, 0.0514, 0.6152], ["S", "4a", 0, 0.2788, -0.0122], ["S", "4a", 0, 0.3086, 0.268], ["S", "4a", 0, 0.368, 0.6526], ["S", "4a", 0, 0.4944, 0.8828]], "relaxed_in": "r²SCAN", "starting_structure": "a calculated one from the Alexandria database"}, "ground_state": {"method": "r²SCAN", "program": "dft", "energy_above_hull_meV_per_atom": 40, "magnetic_order": "ferrimagnetic", "kind_of_order_is_decided_in_this_method": false}, "notes_on_the_results": {"notes": ["In 10²¹ V/m², Vzz comes out as −12.0 (asymmetry 0.86) at Pa. That isn't given as a value, since the f shell may be partly filled, and this calculation can't be relied on for which of its orbitals are filled.", "By Löwdin's projections, Mn's d orbitals hold 5.36 electrons, and dxy + dx²−y² − (dxz + dyz)/2 − dz² is +0.05, with z along the axis of Vzz. These counts move charge from anions to cations, so they compare only between sites with like neighbours, and to about 0.03 electron. A positive imbalance makes Vzz more positive, but uneven p orbitals, which aren't counted, often outweigh it.", "The gradients are those of the magnetic state, whose order, uneven filling of the orbitals or slight distortion can give a site a gradient or an asymmetry that the structure's symmetry forbids. Where it makes a site's atoms differ, the largest is given. Vzz runs from +3.64 to +3.77 at S3 and from −5.87 to −5.67 at S4. An NQR line leaves out the hyperfine field of that order, which would split it.", "Where the asymmetry is near 1, Vzz's sign and axis say little.", "The remaining notes are on the crystal's structure and ground state.", "The ground state's moments on protactinium are the spins alone, without the orbital moments that spin–orbit coupling brings. The real moments on protactinium, and their order, may be quite different, or they may vanish.", "The magnetic order is undecided, since the lowest states are too close to rank with confidence.", "The gap depends on the order: in r²SCAN and on the same k-points, another state, with opposed spins and no net moment, has a gap that is 0.14 eV wider.", "In its magnetic order, a distortion shifts atoms by up to 0.01 Å, which is averaged out in the structure that is given."]}, "run_times": {"this_property": ["r²SCAN single point with electric field gradients (36 atoms, 72 k-points, spin-polarised): 9.9 min on 16 vCPUs (Intel Xeon).", "r²SCAN single point (36 atoms, 72 k-points, spin-polarised): 8.9 min on 16 vCPUs (Intel Xeon).", "Together these used 5.0 vCPU-hours."]}}